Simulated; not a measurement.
{"pair": "Ti–Ta", "atomic_numbers": [22, 73], "series": ["Short-range repulsion between Ti and another atom", "Short-range repulsion between Ta and another atom"], "about": "The energy of two neutral atoms as they're pushed together, over that of the separate atoms in the same method. It sets how an ion scatters and slows in plasma etching, sputtering and implantation. Each value is that of the lowest electronic state found with the nuclei at rest. A real collision can be too fast to stay in that state, and can eject electrons, and in a solid the neighbours change the last few eV.", "method": "All-electron calculations in PySCF, spin-unrestricted, with scalar relativity (spin-free X2C), Gaussian nuclei, density fitting and no spin–orbit coupling. The basis is Dyall's uncontracted all-electron triple-zeta one, to which we added even-tempered diffuse functions, and d and f functions in its gaps. It has no counterpoise correction. Of the functionals, r²SCAN is the main one, and only ωB97M-V has a term for dispersion.", "search": "At each distance r²SCAN searched the spins and the numbers of filled σ, π, δ and φ orbitals, in the like double-zeta basis, with real orbitals and the symmetry C2v. It moved one electron at a time, tried the neighbouring distances' configurations and orbitals, and tried opposite spins on the two atoms. The other methods ranked up to twelve of its configurations within 2 eV of its lowest, in that basis. Its own lowest few and each of theirs were then run in the triple-zeta basis, where each method gives its lowest. They all start from r²SCAN's orbitals, so they can miss a state that it puts higher or lacks, as where Hartree–Fock would part the two spins further, or slide into another of the same symmetry. No solution's stability was tested, so one may be a saddle point, and too high. For each free atom, up to eight within 2 eV were run in every method. A d-block atom was also run from every high-spin filling of its s and d orbitals, and of their hybrids. Under about 100 eV, Hartree–Fock then made a like search of its own for the pair, and gives the lower of its two results. MP2 and CCSD(T) weren't run on that search's states.", "correlated_methods": "CCSD(T) is unrestricted MP2 in the triple-zeta basis, plus the difference between CCSD(T) and MP2 in the double-zeta one, without its highest empty orbitals. For the pair it's the lowest over the configurations that are lowest in r²SCAN, ωB97M-V or MP2. A run with an amplitude over 0.6 has broken down, and isn't counted, for the pair or for an atom. CCSD(T) also needs the same Hartree–Fock determinant in both bases. So under 100 eV it isn't given where a jump in the difference between their MP2 correlation energies suggests otherwise, as at about 0.2% of points. MP2 and CCSD(T) correlate the outer 35 of the 95 electrons, and are given only at distances where a gap still lies between those and the rest. In MP2 tests of four heavy pairs that freeze shallow shells, that raised the repulsion by up to 4% at 20 to 110 eV, and by up to 16% at a few eV.", "formulas": "ZBL, Kr–C and Molière aren't calculations of this pair. They're the general screened Coulomb formulas that simulators of sputtering and implantation use, with the last two on Firsov's screening length, as in SDTrimSP's manual (Mutzke et al., report IPP 2019-02).", "numerical_checks": "A sample of 89 pairs was searched again, about twice as widely. Atoms with open d shells are the hardest to search, and there is one such atom in 39 of those pairs, and two in 14. Of the sample's 1845 distances, the second search was over 0.05 eV lower at 5 (at worst by 0.08 eV, for Mg–La at 2.2 Å, or 4% of its energy of 2.11 eV), and the first at 4 (at worst by 0.12 eV, for Br–Zr at 2 Å, or 7.1% of its energy of -1.67 eV). At 24 test geometries of 12 pairs, a much finer grid, exact integrals on the same density, and dropping fewer nearly dependent functions each moved r²SCAN's repulsion by at most 0.004 eV, and at most 0.7%.", "lab_check": "This sort of pair hasn't been checked against measurements, which we have only for pairs of noble gases. Pairs of noble gases missed our check against 26 curves of 14 pairs, which were fitted to the scattering of fast beams between 1954 and 1974, and mostly come from one review (Leonas, Sov. Phys. Usp. 15, 266 (1973)). At the middles of those curves, from 0.4 to 78 eV, r²SCAN's closest approach is off by a mean 5.4% (the mark was 5%, the signed mean is +3.7% and the worst 13%), CCSD(T)'s by 5.4% and the ZBL formula's by 9.7%. In its changes between pairs, of a mean 0.61 Å, r²SCAN is off by 21% (the mark was a third), with the right sign in 219 of the 222 over 0.1 Å.", "doubts": ["CCSD(T) puts the free Ti atom's configuration that is lowest in r²SCAN 1.0 eV over another. So the two methods' curves end in unlike atoms, and r²SCAN's last few eV are less sure, as are the formulas' errors against them.", "All the methods lack spin–orbit coupling, which is strong in Ta. In rough tests of six pairs with W, Pt, Pb or Bi (smeared r²SCAN without spin, in the double-zeta basis), it raised the repulsion by 8 to 48% at 2 to 5 eV, and moved it by up to 5% near 35 eV, and by at most 0.6% over 200 eV. So the last few eV are probably too low, and the free atom's spin needn't be the real one's.", "Some of these results are doubtful; see the notes after them."], "free_atoms_in_r²SCAN": {"Ti": {"spin": 4, "highest_filled_level_eV": -2.77, "spin_in_other_methods": {"PBE0": 2, "ωB97M-V": 2, "Hartree–Fock": 2, "MP2": 2, "CCSD(T)": 2}}, "Ta": {"spin": 3, "highest_filled_level_eV": -4.72}}, "energies_eV": [{"distance_Å": 0.3, "r²SCAN": 9012.5, "LDA": 8994.4, "PBE0": 9007.8, "ωB97M-V": 9012.4, "Hartree–Fock": 9013.5, "ZBL": 9856.0, "Kr–C": 9194.0, "Molière": 9785.7}, {"distance_Å": 0.35, "r²SCAN": 6003.4, "LDA": 5988.0, "PBE0": 5999.9, "ωB97M-V": 6003.9, "Hartree–Fock": 6005.7, "ZBL": 6604.8, "Kr–C": 6140.7, "Molière": 6840.6}, {"distance_Å": 0.4, "r²SCAN": 4095.1, "LDA": 4082.0, "PBE0": 4092.3, "ωB97M-V": 4095.6, "Hartree–Fock": 4097.3, "ZBL": 4581.0, "Kr–C": 4235.4, "Molière": 4930.5}, {"distance_Å": 0.45, "r²SCAN": 2850.2, "LDA": 2839.5, "PBE0": 2848.4, "ωB97M-V": 2850.9, "Hartree–Fock": 2852.9, "ZBL": 3265.9, "Kr–C": 2998.2, "Molière": 3632.1}, {"distance_Å": 0.5, "r²SCAN": 2034.7, "LDA": 2025.5, "PBE0": 2033.7, "ωB97M-V": 2035.7, "Hartree–Fock": 2038.7, "ZBL": 2381.1, "Kr–C": 2168.5, "Molière": 2718.8}, {"distance_Å": 0.6, "r²SCAN": 1106.9, "LDA": 1099.6, "PBE0": 1106.7, "ωB97M-V": 1108.4, "Hartree–Fock": 1113.1, "ZBL": 1333.6, "Kr–C": 1194.6, "Molière": 1575.9}, {"distance_Å": 0.7, "r²SCAN": 629.5, "LDA": 623.3, "PBE0": 629.7, "ωB97M-V": 631.2, "Hartree–Fock": 637.6, "ZBL": 787.2, "Kr–C": 693.9, "Molière": 942.5}, {"distance_Å": 0.8, "r²SCAN": 362.4, "LDA": 357.1, "PBE0": 362.8, "ωB97M-V": 364.3, "Hartree–Fock": 371.5, "ZBL": 483.1, "Kr–C": 418.9, "Molière": 576.0}, {"distance_Å": 0.9, "r²SCAN": 212.3, "LDA": 207.7, "PBE0": 213.1, "ωB97M-V": 214.4, "Hartree–Fock": 222.4, "ZBL": 305.7, "Kr–C": 260.2, "Molière": 357.8}, {"distance_Å": 1.0, "r²SCAN": 126.9, "LDA": 122.8, "PBE0": 127.5, "ωB97M-V": 128.7, "Hartree–Fock": 136.5, "ZBL": 198.4, "Kr–C": 165.1, "Molière": 225.0}, {"distance_Å": 1.1, "r²SCAN": 76.88, "LDA": 73.12, "PBE0": 77.44, "ωB97M-V": 78.57, "Hartree–Fock": 86.06, "MP2": 74.33, "CCSD(T)": 78.5, "ZBL": 131.6, "Kr–C": 106.5, "Molière": 143.0}, {"distance_Å": 1.2, "r²SCAN": 45.83, "LDA": 42.3, "PBE0": 46.26, "ωB97M-V": 47.3, "Hartree–Fock": 54.66, "MP2": 43.18, "CCSD(T)": 47.23, "ZBL": 89.05, "Kr–C": 69.5, "Molière": 91.59}, {"distance_Å": 1.3, "r²SCAN": 26.36, "LDA": 22.99, "PBE0": 26.75, "ωB97M-V": 27.79, "Hartree–Fock": 34.98, "MP2": 23.53, "CCSD(T)": 27.53, "ZBL": 61.31, "Kr–C": 45.8, "Molière": 59.09}, {"distance_Å": 1.4, "r²SCAN": 14.26, "LDA": 11.04, "PBE0": 14.64, "ωB97M-V": 15.67, "Hartree–Fock": 22.06, "MP2": 11.3, "CCSD(T)": 15.23, "ZBL": 42.91, "Kr–C": 30.41, "Molière": 38.34}, {"distance_Å": 1.5, "r²SCAN": 6.873, "LDA": 3.884, "PBE0": 7.216, "ωB97M-V": 8.251, "Hartree–Fock": 14.11, "MP2": 4.505, "CCSD(T)": 7.578, "ZBL": 30.48, "Kr–C": 20.32, "Molière": 25.01}, {"distance_Å": 1.6, "r²SCAN": 2.184, "LDA": -0.614, "PBE0": 2.591, "ωB97M-V": 3.648, "Hartree–Fock": 9.408, "MP2": -0.188, "CCSD(T)": 3.127, "ZBL": 21.94, "Kr–C": 13.65, "Molière": 16.39}, {"distance_Å": 1.8, "r²SCAN": -1.693, "LDA": -4.381, "PBE0": -1.261, "ωB97M-V": -0.108, "Hartree–Fock": 4.886, "MP2": -3.5, "CCSD(T)": -0.787, "ZBL": 11.78, "Kr–C": 6.237, "Molière": 7.115}, {"distance_Å": 2.0, "r²SCAN": -2.527, "LDA": -5.018, "PBE0": -1.98, "ωB97M-V": -0.823, "Hartree–Fock": 2.852, "MP2": -3.229, "CCSD(T)": -1.738, "ZBL": 6.58, "Kr–C": 2.888, "Molière": 3.128}], "closest_approach": {"about": "The turning point of a head-on collision with that energy in the centre-of-mass frame, by interpolating each method's energies.", "values": [{"energy_eV": 1, "distance_Å": {"r²SCAN": 1.639, "LDA": 1.557, "PBE0": 1.654, "ωB97M-V": 1.703, "MP2": 1.567, "CCSD(T)": 1.677, "ZBL": 2.718, "Kr–C": 2.28, "Molière": 2.282}, "formulas'_errors_in_%_of_r²SCAN's_distance": {"ZBL": 65.8, "Kr–C": 39.1, "Molière": 39.2}, "of_the_methods_but_Hartree–Fock": {"spread_in_%_of_r²SCAN's_distance": 8.9, "against_ZBL": "all stop the atoms closer together"}}, {"energy_eV": 3, "distance_Å": {"r²SCAN": 1.577, "LDA": 1.516, "PBE0": 1.588, "ωB97M-V": 1.62, "Hartree–Fock": 1.98, "MP2": 1.527, "CCSD(T)": 1.604, "ZBL": 2.288, "Kr–C": 1.99, "Molière": 2.01}, "formulas'_errors_in_%_of_r²SCAN's_distance": {"ZBL": 45.0, "Kr–C": 26.2, "Molière": 27.5}, "of_the_methods_but_Hartree–Fock": {"spread_in_%_of_r²SCAN's_distance": 6.6, "against_ZBL": "all stop the atoms closer together"}}, {"energy_eV": 10, "distance_Å": {"r²SCAN": 1.452, "LDA": 1.412, "PBE0": 1.457, "ωB97M-V": 1.472, "Hartree–Fock": 1.584, "MP2": 1.415, "CCSD(T)": 1.462, "ZBL": 1.855, "Kr–C": 1.679, "Molière": 1.718}, "formulas'_errors_in_%_of_r²SCAN's_distance": {"ZBL": 27.8, "Kr–C": 15.6, "Molière": 18.3}, "of_the_methods_but_Hartree–Fock": {"spread_in_%_of_r²SCAN's_distance": 4.1, "against_ZBL": "all stop the atoms closer together"}}, {"energy_eV": 30, "distance_Å": {"r²SCAN": 1.277, "LDA": 1.258, "PBE0": 1.28, "ωB97M-V": 1.286, "Hartree–Fock": 1.333, "MP2": 1.262, "CCSD(T)": 1.285, "ZBL": 1.505, "Kr–C": 1.403, "Molière": 1.457}, "formulas'_errors_in_%_of_r²SCAN's_distance": {"ZBL": 17.8, "Kr–C": 9.9, "Molière": 14.1}, "of_the_methods_but_Hartree–Fock": {"spread_in_%_of_r²SCAN's_distance": 2.2, "against_ZBL": "all stop the atoms closer together"}}, {"energy_eV": 100, "distance_Å": {"r²SCAN": 1.048, "LDA": 1.04, "PBE0": 1.049, "ωB97M-V": 1.051, "Hartree–Fock": 1.067, "ZBL": 1.17, "Kr–C": 1.115, "Molière": 1.18}, "formulas'_errors_in_%_of_r²SCAN's_distance": {"ZBL": 11.7, "Kr–C": 6.4, "Molière": 12.7}, "of_the_methods_but_Hartree–Fock": {"spread_in_%_of_r²SCAN's_distance": 1.1, "against_ZBL": "all stop the atoms closer together"}}, {"energy_eV": 300, "distance_Å": {"r²SCAN": 0.835, "LDA": 0.832, "PBE0": 0.835, "ωB97M-V": 0.836, "Hartree–Fock": 0.841, "ZBL": 0.904, "Kr–C": 0.87, "Molière": 0.938}, "formulas'_errors_in_%_of_r²SCAN's_distance": {"ZBL": 8.3, "Kr–C": 4.1, "Molière": 12.3}, "of_the_methods_but_Hartree–Fock": {"spread_in_%_of_r²SCAN's_distance": 0.5, "against_ZBL": "all stop the atoms closer together"}}, {"energy_eV": 1000, "distance_Å": {"r²SCAN": 0.618, "LDA": 0.616, "PBE0": 0.618, "ωB97M-V": 0.618, "Hartree–Fock": 0.619, "ZBL": 0.654, "Kr–C": 0.632, "Molière": 0.688}, "formulas'_errors_in_%_of_r²SCAN's_distance": {"ZBL": 5.8, "Kr–C": 2.3, "Molière": 11.4}, "of_the_methods_but_Hartree–Fock": {"spread_in_%_of_r²SCAN's_distance": 0.2, "against_ZBL": "all stop the atoms closer together"}}, {"energy_eV": 3000, "distance_Å": {"r²SCAN": 0.4427, "LDA": 0.4422, "PBE0": 0.4426, "ωB97M-V": 0.4427, "Hartree–Fock": 0.4428, "ZBL": 0.4631, "Kr–C": 0.4499, "Molière": 0.4827}, "formulas'_errors_in_%_of_r²SCAN's_distance": {"ZBL": 4.6, "Kr–C": 1.6, "Molière": 9.0}, "of_the_methods_but_Hartree–Fock": {"spread_in_%_of_r²SCAN's_distance": 0.1, "against_ZBL": "all stop the atoms closer together"}}]}, "momentum_transfer_cross_section": {"about": "The classical scattering integral of 1 − cos θ over the impact area, at that energy in the centre-of-mass frame, by our own quadrature. A calculated curve counts only where it's positive, so the pair's attraction is left out. The nuclear stopping is the energy that the moving atom loses to one at rest, integrated over the impact area, and so is that area times half its loss in a head-on collision. It's for the elements' mean masses, and leaves out electronic stopping.", "values": [{"energy_eV": 100, "area_Å²": {"r²SCAN": 3.95, "LDA": 3.89, "PBE0": 3.96, "ωB97M-V": 3.98, "ZBL": 5.0, "Kr–C": 4.49, "Molière": 4.97}, "formulas'_errors_in_%_of_r²SCAN's_area": {"ZBL": 26.5, "Kr–C": 13.7, "Molière": 25.7}, "nuclear_stopping": {"Ti on Ta": {"energy_in_the_laboratory_eV": 126, "eV_Å²": {"r²SCAN": 165.0, "ZBL": 209.0}}, "Ta on Ti": {"energy_in_the_laboratory_eV": 478, "eV_Å²": {"r²SCAN": 625.0, "ZBL": 791.0}}}}, {"energy_eV": 300, "area_Å²": {"r²SCAN": 2.57, "LDA": 2.55, "PBE0": 2.58, "ωB97M-V": 2.58, "ZBL": 3.06, "Kr–C": 2.82, "Molière": 3.23}, "formulas'_errors_in_%_of_r²SCAN's_area": {"ZBL": 18.9, "Kr–C": 9.6, "Molière": 25.7}, "nuclear_stopping": {"Ti on Ta": {"energy_in_the_laboratory_eV": 379, "eV_Å²": {"r²SCAN": 323.0, "ZBL": 384.0}}, "Ta on Ti": {"energy_in_the_laboratory_eV": 1434, "eV_Å²": {"r²SCAN": 1220.0, "ZBL": 1450.0}}}}, {"energy_eV": 1000, "area_Å²": {"r²SCAN": 1.47, "LDA": 1.46, "PBE0": 1.47, "ωB97M-V": 1.47, "ZBL": 1.66, "Kr–C": 1.55, "Molière": 1.83}, "formulas'_errors_in_%_of_r²SCAN's_area": {"ZBL": 12.9, "Kr–C": 5.3, "Molière": 24.6}, "nuclear_stopping": {"Ti on Ta": {"energy_in_the_laboratory_eV": 1265, "eV_Å²": {"r²SCAN": 614.0, "ZBL": 693.0}}, "Ta on Ti": {"energy_in_the_laboratory_eV": 4780, "eV_Å²": {"r²SCAN": 2320.0, "ZBL": 2620.0}}}}, {"energy_eV": 3000, "area_Å²": {"r²SCAN": 0.786, "LDA": 0.784, "PBE0": 0.786, "ωB97M-V": 0.786, "ZBL": 0.868, "Kr–C": 0.816, "Molière": 0.96}, "formulas'_errors_in_%_of_r²SCAN's_area": {"ZBL": 10.4, "Kr–C": 3.8, "Molière": 22.1}, "nuclear_stopping": {"Ti on Ta": {"energy_in_the_laboratory_eV": 3794, "eV_Å²": {"r²SCAN": 987.0, "ZBL": 1090.0}}, "Ta on Ti": {"energy_in_the_laboratory_eV": 14341, "eV_Å²": {"r²SCAN": 3730.0, "ZBL": 4120.0}}}}]}, "electronic_states": {"about": "In r²SCAN. The screening is the energy as a share of the bare nuclei's repulsion. The spin is the excess of electrons with one spin over those with the other, or 2S. Where S² is well over S(S + 1), the determinant mixes several spin states, and its spin needn't be the true ground state's. Other methods' spins are given where their lowest configuration's differs. A dipole is positive if the second atom's end is. The next configuration's energy is over the lowest's, and is given only where one that was run lies within 1 eV. It has to differ in its numbers of σ, π, δ or φ electrons, or of doubly filled orbitals.", "values": [{"distance_Å": 0.3, "screening": 0.117, "electrons": "35 σ, 40 π, 16 δ, 4 φ", "spin": 1, "S²": 0.76, "highest_filled_level_eV": -4.49, "dipole_D": 1.97, "starts_tried": 6}, {"distance_Å": 0.35, "screening": 0.0909, "electrons": "35 σ, 40 π, 16 δ, 4 φ", "spin": 1, "S²": 0.76, "highest_filled_level_eV": -5.23, "dipole_D": 2.33, "starts_tried": 6}, {"distance_Å": 0.4, "screening": 0.0708, "electrons": "35 σ, 40 π, 16 δ, 4 φ", "spin": 1, "S²": 0.76, "highest_filled_level_eV": -5.14, "dipole_D": 1.65, "starts_tried": 6}, {"distance_Å": 0.45, "screening": 0.0555, "electrons": "35 σ, 40 π, 16 δ, 4 φ", "spin": 1, "S²": 0.76, "highest_filled_level_eV": -5.03, "dipole_D": 0.39, "starts_tried": 5}, {"distance_Å": 0.5, "screening": 0.044, "electrons": "35 σ, 40 π, 16 δ, 4 φ", "spin": 1, "S²": 0.76, "highest_filled_level_eV": -4.91, "dipole_D": -1.06, "starts_tried": 5}, {"distance_Å": 0.6, "screening": 0.0287, "electrons": "35 σ, 40 π, 16 δ, 4 φ", "spin": 1, "S²": 0.76, "highest_filled_level_eV": -4.62, "dipole_D": -2.06, "starts_tried": 6}, {"distance_Å": 0.7, "screening": 0.0191, "electrons": "35 σ, 40 π, 16 δ, 4 φ", "spin": 1, "S²": 0.75, "highest_filled_level_eV": -4.98, "dipole_D": -1.35, "starts_tried": 6}, {"distance_Å": 0.8, "screening": 0.0125, "electrons": "35 σ, 40 π, 16 δ, 4 φ", "spin": 1, "S²": 0.76, "highest_filled_level_eV": -5.54, "dipole_D": -0.3, "next_configuration_eV": 0.87, "starts_tried": 6}, {"distance_Å": 0.9, "screening": 0.00826, "electrons": "36 σ, 39 π, 16 δ, 4 φ", "spin": 1, "S²": 0.75, "highest_filled_level_eV": -4.7, "dipole_D": -0.18, "starts_tried": 10}, {"distance_Å": 1.0, "screening": 0.00549, "electrons": "36 σ, 39 π, 16 δ, 4 φ", "spin": 1, "S²": 0.75, "highest_filled_level_eV": -4.33, "dipole_D": 0.04, "starts_tried": 11}, {"distance_Å": 1.1, "screening": 0.00366, "electrons": "36 σ, 39 π, 16 δ, 4 φ", "spin": 1, "S²": 0.76, "highest_filled_level_eV": -4.15, "dipole_D": 0.03, "next_configuration_eV": 0.16, "starts_tried": 18}, {"distance_Å": 1.2, "screening": 0.00238, "electrons": "36 σ, 40 π, 15 δ, 4 φ", "spin": 1, "S²": 0.75, "highest_filled_level_eV": -3.84, "dipole_D": -0.31, "next_configuration_eV": 0.66, "starts_tried": 27}, {"distance_Å": 1.3, "screening": 0.00148, "electrons": "36 σ, 40 π, 15 δ, 4 φ", "spin": 1, "S²": 0.75, "highest_filled_level_eV": -3.08, "dipole_D": -0.52, "starts_tried": 27}, {"distance_Å": 1.4, "screening": 0.000863, "electrons": "36 σ, 40 π, 15 δ, 4 φ", "spin": 1, "S²": 0.75, "highest_filled_level_eV": -2.61, "dipole_D": -0.7, "spin_in_other_methods": {"Hartree–Fock": 3}, "next_configuration_eV": 0.55, "starts_tried": 29}, {"distance_Å": 1.5, "screening": 0.000446, "electrons": "37 σ, 40 π, 14 δ, 4 φ", "spin": 1, "S²": 1.76, "highest_filled_level_eV": -3.1, "dipole_D": -3.09, "spin_in_other_methods": {"PBE0": 3, "ωB97M-V": 3, "Hartree–Fock": 3}, "next_configuration_eV": 0.08, "starts_tried": 29}, {"distance_Å": 1.6, "screening": 0.000151, "electrons": "37 σ, 40 π, 14 δ, 4 φ", "spin": 1, "S²": 1.76, "highest_filled_level_eV": -3.37, "dipole_D": -2.96, "spin_in_other_methods": {"LDA": 3, "PBE0": 3, "ωB97M-V": 3, "Hartree–Fock": 3}, "next_configuration_eV": 0.48, "starts_tried": 28}, {"distance_Å": 1.8, "screening": -0.000132, "electrons": "37 σ, 40 π, 14 δ, 4 φ", "spin": 3, "S²": 3.77, "highest_filled_level_eV": -3.35, "dipole_D": -2.61, "spin_in_other_methods": {"MP2": 1, "CCSD(T)": 1}, "next_configuration_eV": 0.39, "starts_tried": 32}, {"distance_Å": 2.0, "screening": -0.000219, "electrons": "37 σ, 40 π, 14 δ, 4 φ", "spin": 3, "S²": 3.77, "highest_filled_level_eV": -3.14, "dipole_D": -2.52, "spin_in_other_methods": {"ωB97M-V": 1, "CCSD(T)": "1, though it failed on another state, which may be lower"}, "next_configuration_eV": 0.07, "starts_tried": 37}]}, "convergence_with_the_basis": [{"distance_Å": 0.45, "r²SCAN_eV": {"double_zeta": 2882.0, "triple_zeta": 2850.2, "quadruple_zeta": 2847.2}, "triple_over_quadruple_in_%": 0.1}, {"distance_Å": 0.8, "r²SCAN_eV": {"double_zeta": 372.0, "triple_zeta": 362.4, "quadruple_zeta": 361.0}, "triple_over_quadruple_in_%": 0.4}, {"distance_Å": 1.3, "r²SCAN_eV": {"double_zeta": 26.89, "triple_zeta": 26.36, "quadruple_zeta": 26.15}, "triple_over_quadruple_in_%": 0.8}, {"distance_Å": 1.6, "r²SCAN_eV": {"double_zeta": 2.276, "triple_zeta": 2.184, "quadruple_zeta": 2.14}, "triple_over_quadruple_in_%": 2.1}], "against_VASP": {"about": "How close VASP's PAW files can come. These are other runs than those above: r²SCAN without spin and with Fermi smearing of 0.3 eV, for the pair and its atoms, so that both codes treat spin and occupations alike. The values are free energies. VASP had its PBE-made files, a cubic box of 11 Å and the stated cutoff. Its error is against PySCF with all electrons, and includes those of its frozen cores, its overlapping spheres, its cutoff and its box, and that of PySCF's basis. The box's reached 3.5% in tests with Cs, at 3 eV. VASP's error is given as a percentage only where the all-electron repulsion is over 3 eV. A null is a run that didn't converge or finish, as VASP's may not where its spheres overlap far.", "values": [{"distance_Å": 1.0, "all_electrons_eV": 124.7, "VASP_eV": {"Ti and Ta at 400 eV": 26.44, "Ti_pv and Ta_pv at 400 eV": 152.5, "Ti_sv_GW and Ta_sv_GW at 900 eV": 136.4}, "error_in_%": {"Ti and Ta at 400 eV": -78.8, "Ti_pv and Ta_pv at 400 eV": 22.3, "Ti_sv_GW and Ta_sv_GW at 900 eV": 9.4}}, {"distance_Å": 1.1, "all_electrons_eV": 74.54, "VASP_eV": {"Ti and Ta at 400 eV": 14.88, "Ti_pv and Ta_pv at 400 eV": 95.53, "Ti_sv_GW and Ta_sv_GW at 900 eV": 83.23}, "error_in_%": {"Ti and Ta at 400 eV": -80.0, "Ti_pv and Ta_pv at 400 eV": 28.2, "Ti_sv_GW and Ta_sv_GW at 900 eV": 11.7}}, {"distance_Å": 1.2, "all_electrons_eV": 43.68, "VASP_eV": {"Ti and Ta at 400 eV": 7.041, "Ti_pv and Ta_pv at 400 eV": 56.96, "Ti_sv_GW and Ta_sv_GW at 900 eV": 48.69}, "error_in_%": {"Ti and Ta at 400 eV": -83.9, "Ti_pv and Ta_pv at 400 eV": 30.4, "Ti_sv_GW and Ta_sv_GW at 900 eV": 11.5}}, {"distance_Å": 1.3, "all_electrons_eV": 24.26, "VASP_eV": {"Ti and Ta at 400 eV": 1.583, "Ti_pv and Ta_pv at 400 eV": 31.68, "Ti_sv_GW and Ta_sv_GW at 900 eV": 26.76}, "error_in_%": {"Ti and Ta at 400 eV": -93.5, "Ti_pv and Ta_pv at 400 eV": 30.6, "Ti_sv_GW and Ta_sv_GW at 900 eV": 10.3}}, {"distance_Å": 1.4, "all_electrons_eV": 12.09, "VASP_eV": {"Ti and Ta at 400 eV": -1.987, "Ti_pv and Ta_pv at 400 eV": 15.77, "Ti_sv_GW and Ta_sv_GW at 900 eV": 13.27}, "error_in_%": {"Ti and Ta at 400 eV": -116.4, "Ti_pv and Ta_pv at 400 eV": 30.5, "Ti_sv_GW and Ta_sv_GW at 900 eV": 9.7}}, {"distance_Å": 1.5, "all_electrons_eV": 4.62, "VASP_eV": {"Ti and Ta at 400 eV": -4.05, "Ti_pv and Ta_pv at 400 eV": 6.398, "Ti_sv_GW and Ta_sv_GW at 900 eV": 5.197}, "error_in_%": {"Ti and Ta at 400 eV": -187.7, "Ti_pv and Ta_pv at 400 eV": 38.5, "Ti_sv_GW and Ta_sv_GW at 900 eV": 12.5}}, {"distance_Å": 1.6, "all_electrons_eV": 0.179, "VASP_eV": {"Ti and Ta at 400 eV": -5.112, "Ti_pv and Ta_pv at 400 eV": 1.1, "Ti_sv_GW and Ta_sv_GW at 900 eV": 0.481}}, {"distance_Å": 1.8, "all_electrons_eV": -3.76, "VASP_eV": {"Ti and Ta at 400 eV": -5.711, "Ti_pv and Ta_pv at 400 eV": -3.398, "Ti_sv_GW and Ta_sv_GW at 900 eV": -3.689}}, {"distance_Å": 2.0, "all_electrons_eV": -4.764, "VASP_eV": {"Ti and Ta at 400 eV": -5.492, "Ti_pv and Ta_pv at 400 eV": -4.595, "Ti_sv_GW and Ta_sv_GW at 900 eV": -4.754}}, {"distance_Å": 2.2, "all_electrons_eV": -4.59, "VASP_eV": {"Ti and Ta at 400 eV": -4.858, "Ti_pv and Ta_pv at 400 eV": -4.499, "Ti_sv_GW and Ta_sv_GW at 900 eV": -4.578}}]}, "notes_on_the_results": {"doubts": ["At 1.6, 1.8, 2 Å a coupled-cluster amplitude is over 0.25, so one determinant describes the pair poorly, and MP2 and CCSD(T) are less sure there.", "At 1.3, 1.4, 1.5, 1.6, 1.8 Å MP2 is over 1.5 eV and over 10% from CCSD(T), so its second order isn't enough there."]}, "run_times": ["a free atom's levels in PySCF, in r²SCAN and then Hartree–Fock, to choose its frozen core, 2 runs (1 atoms): 5 to 37 s each on 16 vCPUs (AMD EPYC).", "all-electron runs of a free atom in PySCF: a search of its configurations in r²SCAN, and then LDA, PBE0, ωB97M-V, Hartree–Fock, MP2 and CCSD(T), 2 runs (1 atoms): 98 to 388 s each on 16 vCPUs (AMD EPYC, Intel Xeon).", "all-electron runs of the pair at each distance in PySCF: a search of its configurations in r²SCAN, and then LDA, PBE0, ωB97M-V, Hartree–Fock, MP2 and CCSD(T) (2 atoms): 17,131 s on 32 vCPUs (Intel Xeon).", "a search of the pair's configurations, in all-electron Hartree–Fock in PySCF (2 atoms): 8,681 s on 16 vCPUs (Intel Xeon).", "all-electron runs of a free atom in PySCF, from each high-spin filling of its s and d orbitals: r²SCAN, LDA, PBE0, ωB97M-V, Hartree–Fock, MP2 and CCSD(T), 2 runs (1 atoms): 86 to 281 s each on 16 vCPUs (AMD EPYC, Intel Xeon).", "all-electron r²SCAN single points without spin in PySCF, of the pair and its atoms (2 atoms): 328 s on 16 vCPUs (Intel Xeon)."]}